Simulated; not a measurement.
{"formula": "Tl2Zn(H2P2O7)2·2H2O", "space_group": "P-1", "property": "band gap under pressure", "method": {"name": "r²SCAN, from cells of slightly less and more volume with the shape and atoms relaxed, at 0 K", "program": "dft", "known_error": "In our tests of r²SCAN on nine mostly stiff crystals without moments, the gap's dE/d ln V was on average 1.0 eV from the measured one and its dE/dP 7 meV per GPa, though a soft crystal's error per GPa can be many times that."}, "notes": ["The slopes leave out spin–orbit coupling, which can change them.", "The remaining notes are on the crystal's structure and ground state.", "The gap in r²SCAN is typically 20 to 30% too narrow, by our tests.", "With spin–orbit coupling a gap in r²SCAN is usually too narrow, so it needn't be nearer the real one than the gap without."], "caution": "Some of these results are doubtful; see the notes after them.", "structure": {"cell": {"a": 6.94, "b": 7.408, "c": 7.652, "alpha": 81.05, "beta": 72.29, "gamma": 85.02}, "sites": [["Tl", "2i", 0.3945, 0.7758, 0.1995], ["Zn", "1a", 0, 0, 0], ["H", "2i", 0.1223, 0.1839, 0.6484], ["H", "2i", 0.1108, 0.3203, 0.7909], ["H", "2i", 0.2369, 0.4587, 0.0387], ["H", "2i", 0.4375, 0.2331, 0.4189], ["P", "2i", 0.163, 0.2288, 0.2602], ["P", "2i", 0.2521, 0.6944, 0.7456], ["O", "2i", 0.0497, 0.2122, 0.7735], ["O", "2i", 0.0755, 0.7376, 0.6457], ["O", "2i", 0.1937, 0.1078, 0.1118], ["O", "2i", 0.247, 0.1558, 0.4175], ["O", "2i", 0.2506, 0.4206, 0.1697], ["O", "2i", 0.2276, 0.5007, 0.8441], ["O", "2i", 0.2466, 0.8384, 0.8656], ["O", "2i", 0.4398, 0.7072, 0.5704]], "relaxed_in": "r²SCAN", "starting_structure": "a calculated one from the Materials Project"}, "values": {"gap_slope_with_pressure_meV_per_GPa": -6.4, "gap_slope_with_log_volume_eV": 0.14, "least_direct_gap_slope_with_log_volume_eV": -0.15, "hydrostatic_bulk_modulus_GPa": 22.4}, "ground_state": {"method": "r²SCAN", "program": "dft", "energy_above_hull_meV_per_atom": 0, "band_gap_eV": 5.52, "band_gap_with_spin_orbit_eV": 5.19, "magnetic_order": "none"}, "notes_on_the_results": {"notes": ["With 2% less and more volume (steps of 0.02 in ln V), and the shape and atoms relaxed, the pressure changes by +0.48 and −0.42 GPa, which is a bulk modulus of 22.4 GPa. Each 1% of volume changes a by 0.28%, b by 0.36% and c by 0.19%, and the angles too.", "The r²SCAN gap changes by −3 meV when squeezed and by +2 meV when stretched, so dE/d ln V is 0.14 eV and dE/dP is −6.4 meV per GPa.", "The least direct gap changes by +3 meV when squeezed and by −3 meV when stretched, so its dE/d ln V is −0.15 eV and its dE/dP is 6.9 meV per GPa.", "A slope of under 1 eV in the volume is within the method's error, so even its sign is unsure."]}, "run_times": {"this_property": ["r²SCAN relaxation in a fixed cell, 11 runs (31 atoms, 120 k-points): from 20 s (1 step) to 73 s (10 steps) on 16 vCPUs (AMD EPYC), summing to 8.4 min.", "r²SCAN single point with band energies, 3 runs (31 atoms, 36 k-points, bands at 72 k-points): 13 to 15 s each on 16 vCPUs (AMD EPYC), summing to 41 s.", "Together these used 2.4 vCPU-hours."]}}